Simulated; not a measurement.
{"title": "Diffusion of Ge through ZrSi₂, by Si vacancies", "series": ["Ge in silicides, on a non-metal's site", "Guests in ZrSi₂, on the Si site"], "method": "Plane-wave PAW DFT in our DFT code, in a neutral periodic cell of the ideal crystal, of fixed size, at 0 K, with no zero-point energy or spin–orbit coupling. The learned potential PET-MAD-S 1.6 proposed starting structures, and gives none of the values. r²SCAN relaxed them with quicker settings: a 2×2×2 k-mesh, a smearing of 0.2 eV, coarser grids, larger cores for a host's late metals, and plane waves that fade out around 390 eV. r²SCAN's energies are single points at those structures, on a 5×5×5 mesh (interpolated from a coarser one) with that cutoff at 390 eV and a search for lower electronic and magnetic states, and are extrapolated from a smearing of 0.1 eV to none. PBEsol, RPBE and optB86b-vdW gave single points on the coarse mesh, with spin only where r²SCAN has moments and with those structures stretched to each one's own lattice, and take r²SCAN's correction for the mesh.", "search": "The potential found 27 forms and tried 83 paths between them. r²SCAN then made 20 relaxations, screened the saddles that could matter by single points, and made 11 climbing-image elastic bands, from bent starts. No saddle's vibrations were calculated. The search allows one vacancy, within 5.1 Å of the guest, and at most one host atom on a wrong site, so it leaves out clusters of vacancies. This is diffusion through the perfect lattice, while in a real film grain boundaries are often much faster.", "definitions": "The migration barrier is the highest saddle of the lowest path found on which the guest can travel without end, over the defect's lowest form. The pair has to travel as a whole, so the vacancy must also get round the guest, or leave it and come back. A binding energy is positive where the two attract. The activation energies are the highest saddle over the lone guest on its site, with and without the cost of making the vacancy, and hold at low temperature while few guests are paired. But where a vacancy costs less than the binding energy, most guests on these sites are paired in equilibrium, so the one with equilibrium vacancies counts from the pair, and equals the migration barrier. Clusters aren't allowed for. A guest that prefers another sort of site has to pay that difference too. A removed host atom goes to a reservoir at either of two limits. Each is where the host meets that pure element (hexagonal close-packed Zr; diamond-cubic Si) or, if that comes first, where the other element's vacancies cost nothing. Each method has its own limits, which are named as in r²SCAN. These are outer bounds, which ignore antisites, the host's other compounds and any that the guest would form. A relaxation volume is by how much the defect would swell the crystal at a fixed shape (which the bulk modulus also assumes), and directions are on the conventional cell's three axes.", "known_errors": "Against measurements, the main method's activation energies with equilibrium vacancies, taken at a pure element's chemical potential or midway between the two and not at these records' narrower limits, were 51% off on average (2.25 eV, and at worst 101% too high, for Mo in MoSi₂) for 10 cases in TiC, ZrC, NbC, NiAl, MoSi₂, TiSi₂, CoSi₂ and TiN, and 9 were too high. That misses our mark for the values. The other functionals erred alike. The cell's size and the search's limits explain a part. The rest, which wasn't tested, is probably that real samples are off stoichiometry, and diffuse by clusters of defects or along boundaries. So diffusion in a real film may be many decades faster. The barrier wasn't checked apart from the other terms. In tests, a final mesh 1.6 times as dense moved 9 barriers by 0.01 eV on average (0.4% of their size, and 0.03 eV at most), and 21 vacancies' formation energies by 0.03 eV on average (1.4% of their size, and 0.13 eV at most). Cells of twice the size moved 14 barriers by 0.09 eV on average (3.0% of their size, and 0.39 eV at most), and 12 vacancies' formation energies by 0.07 eV on average (2.3% of their size, and 0.29 eV at most). VASP in our DFT code's place moved 7 barriers by 0.01 eV on average (0.3% of their size, and 0.02 eV at most), and 4 vacancies' formation energies by 0.01 eV on average (0.3% of their size, and 0.02 eV at most). The search can miss a lower path or form. Of 53 routes that a test searched again, twice as hard and with other potentials, 4 ended with a saddle or a resting form over 0.1 eV lower, and 2 with one that much higher, by up to 23% of the barrier. Binding energies are less sure in proportion. The denser mesh moved 7 of them by 0.03 eV on average (9% of their size, and 0.06 eV at most), and the larger cells moved 10 by 0.04 eV (10%, and 0.14 eV at most).", "host": {"name": "ZrSi₂", "structure": "ZrSi₂ type (C49)", "space_group": "Cmcm (63)", "r²SCAN lattice constants, Å": [3.688, 14.868, 3.666], "r²SCAN bulk modulus, GPa": 133, "supercell": "120 sites, at least 13.93 Å from their images", "formation energy, eV per atom": {"r²SCAN": -0.66, "PBEsol": -0.76, "RPBE": -0.63, "optB86b-vdW": -0.67}, "r²SCAN mean Bader charges, e": {"Zr": 1.44, "Si": -0.72}, "r²SCAN chemical potentials, in eV from the pure elements'": {"Zr-rich (where Si vacancies cost nothing)": {"Zr": -0.4, "Si": -0.79}, "Si-rich": {"Zr": -1.99, "Si": 0.0}}}, "values": {"migration barrier, eV": {"r²SCAN": 1.36, "PBEsol": 1.18, "RPBE": 1.14, "optB86b-vdW": 1.12}, "vacancy's formation energy, eV": {"against pure Si": {"r²SCAN": 0.79, "PBEsol": 1.18, "RPBE": 0.83, "optB86b-vdW": 1.02}, "Zr-rich (where Si vacancies cost nothing)": {"r²SCAN": 0.0, "PBEsol": 0.04, "RPBE": 0.0, "optB86b-vdW": 0.02}, "Si-rich": {"r²SCAN": 0.79, "PBEsol": 1.18, "RPBE": 0.83, "optB86b-vdW": 1.02}}, "activation energy with equilibrium vacancies, eV": {"Zr-rich (where Si vacancies cost nothing)": {"r²SCAN": 1.36, "PBEsol": 1.18, "RPBE": 1.14, "optB86b-vdW": 1.12}, "Si-rich": {"r²SCAN": 2.04, "PBEsol": 2.26, "RPBE": 1.89, "optB86b-vdW": 2.05}}, "binding energy of the lowest pair, eV": {"r²SCAN": 0.1, "PBEsol": 0.1, "RPBE": 0.07, "optB86b-vdW": 0.09}, "activation energy at a fixed concentration of vacancies, eV": {"r²SCAN": 1.25, "PBEsol": 1.08, "RPBE": 1.06, "optB86b-vdW": 1.03}, "the path's highest hop that moves the guest": {"in which": "the guest moves 2.47 Å", "its top over the lowest pair, eV": {"r²SCAN": 1.15, "PBEsol": 0.98, "RPBE": 0.89, "optB86b-vdW": 0.91}}, "directions": "That barrier is for travel within the (0 1 0) plane or any equivalent. A vacancy that goes further than 5.1 Å from the guest wasn't tried, and might open more directions at that barrier.", "migration barrier in all three dimensions (an upper bound), eV": {"r²SCAN": 1.89, "PBEsol": 1.85, "RPBE": 1.77, "optB86b-vdW": 1.81}, "agreement": "r²SCAN, PBEsol, RPBE and optB86b-vdW put the migration barrier from 1.12 to 1.36 eV, a spread of 18% of r²SCAN's value."}, "rates": {"about": "Each is log₁₀ of a rate in s⁻¹, as ν exp(−E/kT) with that functional's energy. ν is 4.8 THz, the frequency in a sine-shaped well of the limiting hop's r²SCAN height, length and mass. That leaves out the entropy and the number of equivalent hops, which can add two or more decades, and an error of 0.1 eV is 0.75 decades at 400 °C.", "one pair's passages over the highest saddle": {"100 °C": {"r²SCAN": -5.6, "PBEsol": -3.3, "RPBE": -2.7, "optB86b-vdW": -2.5}, "400 °C": {"r²SCAN": 2.5, "PBEsol": 3.8, "RPBE": 4.2, "optB86b-vdW": 4.3}, "800 °C": {"r²SCAN": 6.3, "PBEsol": 7.1, "RPBE": 7.3, "optB86b-vdW": 7.4}}}, "the lowest form, in r²SCAN": {"form": "The guest is on a site of Si, 0.32 Å from its centre. Empty site: Si (2.1 Å from the guest).", "guest's nearest atoms' distances, Å": {"Si": [2.4], "Zr": [2.72, 2.72, 2.82, 2.82, 2.92, 2.92]}, "guest's Bader charge, e": -1.14, "guest's Bader volume, Å³": 22.8, "guest's moment, μB": 0.0, "relaxation volume, Å³": -3.1, "atoms around the guest (x y z from it, Å)": "Si 0.00 1.28 -2.03; Zr -1.87 -1.07 1.65; Zr 1.87 -1.07 1.65; Zr 1.87 2.09 -0.23; Zr -1.87 2.09 -0.23; Zr 1.83 -1.05 -2.01; Zr -1.83 -1.05 -2.01; Si 0.00 0.00 3.31"}, "the highest saddle, in r²SCAN": {"on a hop in which": "an atom of Si moves 2.6 Å", "that atom's nearest atoms' distances, Å": {"Zr": [2.62, 2.62], "Si": [2.73, 2.76, 2.98, 3.07, 3.27], "Ge": [2.99]}, "guest's nearest atoms' distances, Å": {"Si": [2.63, 2.65, 2.67, 2.99, 3.37], "Zr": [2.82, 2.84, 2.86, 2.88]}, "guest's Bader charge, e": -0.61, "guest's Bader volume, Å³": 19.9, "guest's moment, μB": 0.0, "relaxation volume, Å³": 0.5, "atoms around the guest (x y z from it, Å)": "Si 1.83 -0.01 -1.89; Si -1.90 -0.02 1.85; Si -1.90 0.00 -1.87; Zr 1.81 2.16 -0.08; Zr -0.09 -2.23 1.75; Zr -0.05 -2.15 -1.89; Zr -1.90 2.16 -0.04; Si 1.02 -0.10 2.81; Si -0.02 2.84 1.81; Si 1.80 -2.91 -0.04; Si -0.05 2.95 -1.88"}, "path": {"about": "Energies here are r²SCAN's with the quicker settings, over form A, which is the lowest with the final ones. These hops can be repeated without end, and each round advances the guest by 1.84 Å along [1 0 0] on average.", "forms": {"A": {"energy, eV": 0.0, "form": "The guest is on a site of Si, 0.32 Å from its centre. Empty site: Si (2.1 Å from the guest)."}, "B": {"energy, eV": 0.43, "form": "The guest is on a site of Si, 0.07 Å from its centre. Empty site: Si (2.5 Å from the guest)."}, "C": {"energy, eV": 0.56, "form": "The guest is on a site of Si, 0.03 Å from its centre. Empty site: Si (3.6 Å from the guest)."}}, "hops": [{"from": "B", "to": "C", "in which": "an atom of Si moves 2.6 Å", "top, eV": 1.35}, {"from": "C", "to": "B", "in which": "an atom of Si moves 2.6 Å", "top, eV": 1.35}, {"from": "B", "to": "B", "in which": "the guest moves 2.47 Å", "top, eV": 1.14}]}, "run_times": ["r²SCAN relaxation of the perfect supercell, in our DFT code (120 atoms): 83 s on 16 vCPUs (AMD EPYC).", "r²SCAN single points at the full cutoff, on the fine mesh with a search for lower electronic states, and on the coarse mesh, in our DFT code, 11 runs (119 to 120 atoms): 26 to 35 s each on one H100.", "single points in PBEsol, RPBE, optB86b-vdW, in our DFT code, 4 runs (119 to 120 atoms): 9 to 33 s each on one H100.", "relaxations of a reference crystal or molecule in each functional, in our DFT code, 8 runs (2 to 8 atoms): 5 to 55 s each on 8 vCPUs (AMD EPYC).", "a search for forms and paths with the learned potential PET-MAD-S 1.6, which only proposes structures (119 atoms): 1,075 s on 8 vCPUs (AMD EPYC).", "a stretch of the search for the lowest path, which is many r²SCAN relaxations and elastic bands, in our DFT code (119 atoms): 230 s on one H100.", "a search for single sites' forms with the learned potential PET-MAD-S 1.6, which only proposes structures, 2 runs (119 to 120 atoms): 194 to 481 s each on 4 vCPUs (AMD EPYC, Intel Xeon).", "r²SCAN relaxations of one site, in our DFT code, 2 runs (119 to 120 atoms): 159 to 427 s each on 8 vCPUs (AMD EPYC, AMD EPYC 9755)."]}